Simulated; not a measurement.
{"formula": "CaLa2RhO6", "space_group": "P2_1/c", "property": "band gap and magnetic moments under pressure", "method": {"name": "r²SCAN, from cells of slightly less and more volume with the shape and atoms relaxed, at 0 K", "program": "dft", "known_error": "In our tests of r²SCAN on nine mostly stiff crystals without moments, the gap's dE/d ln V was on average 1.0 eV from the measured one and its dE/dP 7 meV per GPa, though a soft crystal's error per GPa can be many times that, and those tests say nothing of a magnet's slopes."}, "notes": ["The remaining notes are on the crystal's structure and ground state.", "r²SCAN can choose the wrong magnetic order, or give one to a crystal that really has none."], "caution": "The crystal's structure or ground state is in some doubt; see the notes after the results.", "structure": {"cell": {"a": 5.667, "b": 5.949, "c": 9.815, "beta": 124.4}, "sites": [["Ca", "2a", 0, 0, 0], ["La", "4e", 0.2678, 0.0577, 0.7502], ["Rh", "2d", 0.5, 0, 0.5], ["O", "4e", 0.1616, 0.0413, 0.2697], ["O", "4e", 0.2683, 0.6859, 0.0514], ["O", "4e", 0.3805, 0.214, 0.0638]], "relaxed_in": "r²SCAN", "starting_structure": "a calculated one from the Alexandria database"}, "values": {"gap_slope_with_pressure_meV_per_GPa": -6.9, "gap_slope_with_log_volume_eV": 1.03, "least_direct_gap_slope_with_log_volume_eV": 1.06, "log_moment_slope_with_log_volume": 0.14, "hydrostatic_bulk_modulus_GPa": 149}, "ground_state": {"method": "r²SCAN", "program": "dft", "energy_above_hull_meV_per_atom": 2, "band_gap_eV": 0.2, "magnetic_order": "ferromagnetic"}, "notes_on_the_results": {"notes": ["With 1% less and more volume (steps of 0.01 in ln V), and the shape and atoms relaxed, in the same magnetic order, the pressure changes by +1.53 and −1.46 GPa, which is a bulk modulus of 149 GPa. Each 1% of volume changes a by 0.30%, b by 0.33% and c by 0.34%, and the angles too.", "The r²SCAN gap changes by −10 meV when squeezed and by +10 meV when stretched, so dE/d ln V is 1.03 eV and dE/dP is −6.9 meV per GPa.", "The least direct gap changes by −11 meV when squeezed and by +11 meV when stretched, so its dE/d ln V is 1.06 eV and its dE/dP is −7.1 meV per GPa.", "The integral of the spin density's size, which is 0.11 μB per atom, changes by −0.14% when squeezed and by +0.14% when stretched, so d ln m/d ln V is 0.14. The net moment doesn't change.", "The remaining notes are on the crystal's structure and ground state.", "Without a U, the gap in r²SCAN of a compound with moments on an open d shell can be several times too narrow.", "The ground state leaves out spin–orbit coupling, which is strong on Rh, and can change or remove the moments, and with them the order and any gap."]}, "run_times": {"this_property": ["r²SCAN relaxation in a fixed cell, 9 runs (20 atoms, 150 k-points, spin-polarised): from 23 s (1 step) to 66 s (5 steps) on 16 vCPUs (AMD EPYC), summing to 6.7 min.", "r²SCAN single point with band energies, 3 runs (20 atoms, 150 k-points, bands at 163 k-points, spin-polarised): 46 to 53 s each on 16 vCPUs (AMD EPYC), summing to 2.4 min.", "Together these used 2.4 vCPU-hours."]}}